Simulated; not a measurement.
{"formula": "Ba2MgV2Si4O14", "space_group": "P1", "property": "electric field gradients and quadrupole couplings", "method": {"name": "r²SCAN+U (U = 1 eV on V)", "program": "dft", "known_error": "In our tests on 74 crystals, none a known magnet or with a U, 83 quadrupole couplings lay typically 10% from the measured ones, but small ones can be far off, and in four salts with nearly degenerate d orbitals Fe's Mössbauer splittings were mostly 1.6 to 3 times too large."}, "notes": ["The gradients are for atoms at rest. Vzz is the tensor's principal value of largest size. A coupling is the size of eQVzz/h, for the isotope's tabulated quadrupole moment Q (Stone, IAEA, INDC(NDS)-0833, 2021). A site's number counts its element's sites in the structure's order.", "The gradients are those of the magnetic state, whose order, uneven filling of the orbitals or slight distortion can give a site a gradient or an asymmetry that the structure's symmetry forbids. Where it makes a site's atoms differ, the largest is given. An NQR line leaves out the hyperfine field of that order, which would split it.", "The remaining notes are on the crystal's structure and ground state.", "In our tests on oxides, the gap in r²SCAN with a U missed measured ones by 0.5 eV on average, and was about as often too wide as too narrow.", "r²SCAN+U can choose the wrong magnetic order, or give one to a crystal that really has none."], "caution": "Some of these results are doubtful; see the notes after them.", "structure": {"cell": {"a": 5.526, "b": 7.327, "c": 8.016, "alpha": 89.24, "beta": 72.29, "gamma": 85.65}, "sites": [["Ba", "1a", 0, 0, 0], ["Ba", "1a", 0.4011, 0.4888, 0.1692], ["Mg", "1a", 0.0386, 0.3877, 0.725], ["V", "1a", 0.2663, 0.7102, 0.6472], ["V", "1a", 0.3293, 0.9954, 0.3421], ["Si", "1a", 0.5916, 0.2108, 0.7772], ["Si", "1a", 0.6669, 0.7712, 0.7586], ["Si", "1a", 0.8156, 0.7163, 0.3417], ["Si", "1a", 0.8219, 0.2767, 0.3688], ["O", "1a", 0.0861, 0.8015, 0.2742], ["O", "1a", 0.108, 0.1866, 0.2718], ["O", "1a", 0.2163, 0.9448, 0.573], ["O", "1a", 0.2591, 0.5089, 0.5241], ["O", "1a", 0.2938, 0.2633, 0.8259], ["O", "1a", 0.3874, 0.7025, 0.8564], ["O", "1a", 0.6125, 0.1809, 0.3063], ["O", "1a", 0.6171, 0.8041, 0.244], ["O", "1a", 0.6488, 0.9889, 0.8009], ["O", "1a", 0.6786, 0.741, 0.5531], ["O", "1a", 0.737, 0.2958, 0.9008], ["O", "1a", 0.7708, 0.2753, 0.582], ["O", "1a", 0.8416, 0.493, 0.3013], ["O", "1a", 0.9028, 0.6683, 0.8062]], "relaxed_in": "r²SCAN+U (U = 1 eV on V)", "starting_structure": "a calculated one from the Alexandria database"}, "values": {"sites": {"Ba1": {"Vzz_1e21_V_per_m2": -10.3, "asymmetry": 0.26, "isotope": "137Ba", "quadrupole_coupling_size_MHz": 59.0, "highest_NQR_line_MHz": 29.8}, "Ba2": {"Vzz_1e21_V_per_m2": 11.1, "asymmetry": 0.84, "isotope": "137Ba", "quadrupole_coupling_size_MHz": 63.1, "highest_NQR_line_MHz": 35.1}, "Mg": {"Vzz_1e21_V_per_m2": -3.85, "asymmetry": 0.89, "isotope": "25Mg", "quadrupole_coupling_size_MHz": 18.5, "highest_NQR_line_MHz": 4.99}, "V1": {"Vzz_1e21_V_per_m2": 4.47, "asymmetry": 0.37, "Vzz_axis": "at 81° to its shortest bond (to O)", "isotope": "51V", "quadrupole_coupling_size_MHz": 5.62, "highest_NQR_line_MHz": 1.19}, "V2": {"Vzz_1e21_V_per_m2": -5.93, "asymmetry": 0.99, "isotope": "51V", "quadrupole_coupling_size_MHz": 7.46, "highest_NQR_line_MHz": 1.43}, "Si1": {"Vzz_1e21_V_per_m2": -4.52, "asymmetry": 0.4}, "Si2": {"Vzz_1e21_V_per_m2": -3.66, "asymmetry": 0.62}, "Si3": {"Vzz_1e21_V_per_m2": -3.03, "asymmetry": 0.99}, "Si4": {"Vzz_1e21_V_per_m2": -2.74, "asymmetry": 0.9}, "O1": {"Vzz_1e21_V_per_m2": 6.03, "asymmetry": 0.31, "isotope": "17O", "quadrupole_coupling_size_MHz": 3.73, "highest_NQR_line_MHz": 1.1}, "O2": {"Vzz_1e21_V_per_m2": 5.75, "asymmetry": 0.69, "isotope": "17O", "quadrupole_coupling_size_MHz": 3.56, "highest_NQR_line_MHz": 0.992}, "O3": {"Vzz_1e21_V_per_m2": -2.47, "asymmetry": 0.41, "isotope": "17O", "quadrupole_coupling_size_MHz": 1.53, "highest_NQR_line_MHz": 0.445}, "O4": {"Vzz_1e21_V_per_m2": -3.62, "asymmetry": 0.13, "isotope": "17O", "quadrupole_coupling_size_MHz": 2.24, "highest_NQR_line_MHz": 0.67}, "O5": {"Vzz_1e21_V_per_m2": 4.93, "asymmetry": 0.24, "isotope": "17O", "quadrupole_coupling_size_MHz": 3.05, "highest_NQR_line_MHz": 0.905}, "O6": {"Vzz_1e21_V_per_m2": 3.13, "asymmetry": 0.8, "isotope": "17O", "quadrupole_coupling_size_MHz": 1.94, "highest_NQR_line_MHz": 0.529}, "O7": {"Vzz_1e21_V_per_m2": 6.23, "asymmetry": 0.43, "isotope": "17O", "quadrupole_coupling_size_MHz": 3.85, "highest_NQR_line_MHz": 1.12}, "O8": {"Vzz_1e21_V_per_m2": 5.37, "asymmetry": 0.7, "isotope": "17O", "quadrupole_coupling_size_MHz": 3.32, "highest_NQR_line_MHz": 0.924}, "O9": {"Vzz_1e21_V_per_m2": 8.67, "asymmetry": 0.27, "isotope": "17O", "quadrupole_coupling_size_MHz": 5.37, "highest_NQR_line_MHz": 1.59}, "O10": {"Vzz_1e21_V_per_m2": 8.15, "asymmetry": 0.6, "isotope": "17O", "quadrupole_coupling_size_MHz": 5.05, "highest_NQR_line_MHz": 1.43}, "O11": {"Vzz_1e21_V_per_m2": 4.02, "asymmetry": 0.4, "isotope": "17O", "quadrupole_coupling_size_MHz": 2.49, "highest_NQR_line_MHz": 0.725}, "O12": {"Vzz_1e21_V_per_m2": 8.29, "asymmetry": 0.46, "isotope": "17O", "quadrupole_coupling_size_MHz": 5.13, "highest_NQR_line_MHz": 1.48}, "O13": {"Vzz_1e21_V_per_m2": 9.15, "asymmetry": 0.12, "isotope": "17O", "quadrupole_coupling_size_MHz": 5.66, "highest_NQR_line_MHz": 1.69}, "O14": {"Vzz_1e21_V_per_m2": 4.62, "asymmetry": 0.38, "isotope": "17O", "quadrupole_coupling_size_MHz": 2.86, "highest_NQR_line_MHz": 0.835}}}, "ground_state": {"method": "r²SCAN+U", "program": "dft", "energy_above_hull_meV_per_atom": 93, "magnetic_order": "ferromagnetic", "kind_of_order_is_decided_in_this_method": false}, "notes_on_the_results": {"notes": ["By Löwdin's projections, V1's d orbitals hold 3.40 electrons, and dxy + dx²−y² − (dxz + dyz)/2 − dz² is +0.31, with z along the axis of Vzz; V2's d orbitals hold 3.28 electrons, and dxy + dx²−y² − (dxz + dyz)/2 − dz² is −0.37, with z along the axis of Vzz. These counts move charge from anions to cations, so they compare only between sites with like neighbours, and to about 0.03 electron. A positive imbalance makes Vzz more positive, but uneven p orbitals, which aren't counted, often outweigh it.", "Where the asymmetry is near 1, Vzz's sign and axis say little.", "The remaining notes are on the crystal's structure and ground state.", "The magnetic order is undecided, since the lowest states are too close to rank with confidence.", "The electrons with a U may settle in several states, and this is the lowest that a search found in this cell."]}, "run_times": {"this_property": ["r²SCAN+U single point with electric field gradients (23 atoms, 192 k-points, spin-polarised): 2.0 min on 16 vCPUs (AMD EPYC).", "r²SCAN+U single point (23 atoms, 192 k-points, spin-polarised): 1.7 min on 16 vCPUs (AMD EPYC).", "Together these used 59 vCPU-minutes."]}}